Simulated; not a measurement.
{"formula": "Cu2ZnSnSe2S2", "space_group": "Fmm2", "property": "Pockels effect", "method": {"name": "r²SCAN perturbation theory for χ⁽²⁾, the Raman tensors, the Born charges and the vibrations at Γ, in a clamped cell at 0 K and at low optical frequency", "program": "The DFT code, with our own scripts for combining those by Veithen, Gonze and Ghosez's formula", "known_error": "The error of these figures isn't known, since our tests against measurement counted no such run."}, "notes": ["Copper's filled 3d levels lie too high in r²SCAN, which often makes the gap far too narrow, so the electrons' response may be several times too large.", "Where a cation has a lone pair, as Pb, Bi and Sn can, r²SCAN can greatly overstate the polar distortion, as it did in PbTiO₃ and Sn₂P₂S₆.", "The values leave out spin–orbit coupling.", "The remaining notes are on the crystal's structure and ground state.", "r²SCAN puts Cu's and Ag's filled d levels too high, so such a compound's gap is typically 0.6 to 1.1 eV too narrow, and can close."], "caution": "Some of these results are doubtful; see the notes after them.", "structure": {"cell": {"a": 7.794, "b": 7.877, "c": 11.151}, "sites": [["Cu", "8b", 0.25, 0.25, 0], ["Zn", "4a", 0, 0, 0.2283], ["Sn", "4a", 0, 0, 0.7349], ["Se", "8c", 0, 0.2388, 0.3705], ["S", "8d", 0.2447, 0, 0.1036]], "relaxed_in": "r²SCAN", "starting_structure": "a calculated one from the Materials Project"}, "values": {"largest_r_pm_per_V": null, "largest_n3r_pm_per_V": null, "largest_n3r_over_the_permittivity_along_the_field_pm_per_V": null}, "ground_state": {"method": "r²SCAN", "program": "dft", "energy_above_hull_meV_per_atom": 21, "magnetic_order": "none"}, "notes_on_the_results": {"notes": ["This run failed a check, so its figures are only in these notes, as calculated, and aren't given as values. In r²SCAN the gap is only 0.14 eV, under our limit of 0.3 eV, below which a response of third order may be far off. In r²SCAN the least direct gap is only 0.14 eV, under our limit of 0.7 eV, below which a response of third order depends strongly on the gap, and may not be converged. In r²SCAN the least direct gap is only 0.14 eV, under our limit of 0.3 eV, below which the response to a field may not be converged.", "The electrons' response keeps r²SCAN's own gap, which is about 0.1 eV on its k-mesh, though a mesh can miss the band edges. The cell is clamped, as above its acoustic resonances, so the part that a piezoelectric strain adds is left out.", "r in pm/V, with its electrons' and its ions' parts in brackets, and x, y and z along a, b and c: r₁₃ = +32.4 (+28.4, +4.00), r₅₁ = +31.2 (+28.0, +3.14), r₃₃ = +12.7 (+12.8, −0.04), r₄₂ = −2.55 (−2.30, −0.25), r₂₃ = −1.43 (−2.34, +0.91), and symmetry gives the rest.", "The largest coefficient for any polarisation of the light and direction of the field is 39.2 pm/V, for light polarised at θ = 52° from z and φ = 0° from x, and a field at θ = 50° from z and φ = 0° from x. The clamped permittivity along that field is 14.4.", "Of that coefficient, taken as positive, the electrons give +35.3 pm/V and the ions +3.93. The ions' largest parts come from the vibrations at 169 cm⁻¹ (+2.46 pm/V, with its kinetic energy 51% on Se and 45% on Cu), 217 cm⁻¹ (+2.25 pm/V, with 62% on Se and 22% on Sn) and 316 cm⁻¹ (−1.41 pm/V, with 87% on S and 11% on Sn).", "The electrons' refractive index n at low frequency is 3.400 for light polarised along a, 3.395 along b and 3.425 along c. A field E changes the refractive index n by −n³rE/2.", "The product n³r reaches 1554 pm/V, for about the same light and field as r.", "The ratio of n³r to the clamped permittivity along the field reaches 108 pm/V, for about the same light and field as r."]}, "run_times": {"this_property": ["r²SCAN DFPT Raman tensors and χ⁽²⁾ with their ground state (8 atoms, 4×4×4 k-mesh, 9×9×9 k-mesh for the density and further k-points of its own for the field's response): 10 min on 16 vCPUs (AMD EPYC).", "r²SCAN DFPT Γ-point phonons, permittivity and Born charges with their ground state (8 atoms, 245 k-points, 10×10×10 k-mesh for the density and further k-points of its own for the field's response): 92 s on 16 vCPUs (AMD EPYC).", "Together these used 3.1 vCPU-hours."]}}